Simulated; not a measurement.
{"material": "amorphous SiO₂/largely crystalline HfO₂ with an oxide layer of 75% Ag and 25% Ti", "family": "dipole layers between amorphous silica and largely crystalline hafnia", "design": {"dopant": "Ag", "codopant": "Ti", "share": 25}, "added_cations_1e14_per_cm2": {"Ag": 5.44, "Ti": 1.81}, "method": "Learned potentials made this structure. NEP89 quenched the two films, and PET-MAD relaxed them, and then, with every mass set to 25 u, melted the middle of the stack at 5000 K, held it at 3200 K for 4.5 ps, cooled it to 1400 K in 9 ps and then to 100 K, and relaxed it. r²SCAN at 500 eV (PAW, Γ point, dipole correction) then relaxed it for up to 12 steps, towards 0.12 eV/Å. Atoms tagged 0 stayed where the potentials put them, and those tagged 2 moved as one body. The undoped stacks' and crystalline oxides' values were calculated beforehand in the DFT code, with the same PAW files. A threshold shift is the vacuum step of a blank, which is the same stack with a layer of HfO₂, less this stack's.", "check_against_measurements": "This method missed its check: for six elements, differences between mean shifts were 0.32 V off, where 0.25 was allowed and predicting no change gives 0.44. That supports a large change's direction, and not its size. The other quantities are unchecked. No measured shift was compared for Ag. Measured with Ti alone, in other stacks: about +0.25 V for 1 nm of its oxide (Maeng et al., Applied Physics Letters 96, 082905, 2010).", "limits": "There is no silicon channel, gate metal or fixed charge, and the layer was put at the interface by hand. The potentials have no explicit long-range electrostatics. PET-MAD's energies favour large dipoles more than r²SCAN's do, so it probably exaggerates differences between layers. The slab's free faces can set its gap. The melt's height is fixed by an assumed volume for each oxide, which the added thickness mostly repeats.", "note": "This is one small glass. Its step scatters from glass to glass by 0.6 to 1.2 V, depending on the layer, so only the mean of many is a prediction. A state's shares are as the DFT code divides it among the atoms, and another division would give other shares.", "zero_of_the_shifts": "The blank only adds HfO₂ to HfO₂, which should shift nothing, yet its vacuum step lies 0.26 ± 0.05 V from that of the stack with no layer, for an unknown cause. So the zero of these shifts is unsure by about that much, and those from the blank were mostly more negative than the measured ones.", "threshold_shift_of_all_cells_V": {"mean": -0.882, "standard_error": 0.079, "cells": 122, "mean_from_the_stack_with_no_layer": -0.603}, "r2SCAN": {"vacuum_step_hafnia_less_silica_eV": -1.069, "slab_gap_eV": 2.606, "highest_filled_state_shares": {"O": 0.41, "Si": 0.01, "Hf": 0.02, "Ag": 0.56, "Ti": 0.0}, "lowest_empty_state_shares": {"O": 0.37, "Si": 0.02, "Hf": 0.05, "Ag": 0.29, "Ti": 0.26}, "threshold_shift_V": -0.021, "largest_force_left_eV_per_angstrom": 0.11, "dopants": {"Ag": {"effective_coordination_number": 3.09, "oxygen_bond_angstrom": 2.311, "share_of_its_oxygens_on_Si": 0.38, "share_of_its_oxygens_on_Hf": 0.62}, "Ti": {"effective_coordination_number": 4.32, "oxygen_bond_angstrom": 1.871, "share_of_its_oxygens_on_Si": 0.44, "share_of_its_oxygens_on_Hf": 0.67}}, "Si_O_Si_bridges": 44, "oxygens_on_one_Si": 8, "O_O_bonds": 0}, "structure_from_the_learned_potentials": {"cell_angstrom": [10.5, 10.5, 29.0], "elements": "O O O Si O O Si Si O O O O O O Si O O Si Si O O O Si O O Si Si Si Si O O O Si Si O O O O O O O O O Si O Si O O O O O O Si Si Si O Si O Si O Si O O Si O Si Si O O O O O O O Hf Hf O O O Hf O O O Hf O Hf Hf O O O O Hf O Hf O O Hf O Hf O Hf O O Hf O Hf O O O O O O Hf O O O O Hf Hf Hf O O O O O Hf O Hf O O O Hf Hf Hf O O Hf O Hf O O O O O Ag O Ag Ag Ti Ag O O O Ti Ag O O Ag O", "tags": "010101000100110001111001111100000010100001110011001100111000000011110011212111122111122221111111211112222122122221112211222111121211211221221121111111111111111", "positions_angstrom": [[1.491, 1.993, 8.954], [2.42, 4.188, 10.336], [9.067, 2.102, 5.448], [4.623, 8.892, 12.02], [9.126, 8.83, 7.606], [1.759, 6.871, 14.511], [10.117, 4.784, 8.33], [3.852, 3.66, 6.617], [1.049, 8.034, 7.672], [4.303, 8.377, 10.53], [8.272, 7.332, 5.605], [5.706, 0.946, 8.175], [7.362, 2.224, 9.809], [0.214, 10.204, 9.08], [5.2, 6.271, 7.231], [8.322, 10.027, 5.41], [3.523, 3.583, 8.177], [0.574, 1.021, 9.929], [0.786, 6.589, 13.274], [1.409, 5.717, 12.052], [8.749, 9.239, 11.844], [2.605, 4.09, 5.704], [10.39, 8.672, 8.608], [1.52, 0.548, 11.157], [8.601, 6.568, 11.807], [8.326, 2.293, 11.135], [7.434, 10.084, 11.548], [1.516, 5.523, 10.457], [1.323, 4.971, 6.079], [8.034, 4.657, 5.802], [4.728, 7.453, 6.226], [4.507, 6.543, 8.679], [7.152, 0.854, 8.926], [3.943, 8.838, 6.521], [2.235, 6.866, 9.814], [4.949, 4.838, 6.527], [0.011, 5.053, 9.885], [9.481, 3.463, 7.626], [6.614, 1.457, 5.729], [8.233, 0.871, 7.707], [0.058, 4.29, 5.34], [7.205, 10.103, 9.93], [2.811, 2.108, 12.927], [3.562, 7.697, 9.277], [1.112, 4.947, 7.707], [1.286, 8.006, 6.06], [9.81, 1.841, 10.574], [3.654, 1.922, 10.437], [4.82, 10.1, 6.095], [6.773, 6.34, 7.492], [8.2, 3.689, 11.942], [10.025, 7.859, 9.954], [9.26, 3.594, 6.008], [5.319, 1.043, 6.584], [2.77, 2.905, 9.422], [4.061, 4.984, 13.412], [2.952, 1.074, 11.724], [9.29, 6.03, 7.69], [9.034, 8.709, 5.981], [0.013, 8.662, 5.332], [8.076, 6.075, 6.609], [2.578, 8.879, 5.671], [1.52, 6.485, 5.582], [8.101, 0.973, 6.084], [6.187, 9.343, 12.257], [4.862, 6.3, 13.841], [9.509, 7.859, 11.504], [0.254, 7.94, 12.553], [3.565, 8.89, 8.1], [4.25, 2.17, 6.188], [3.79, 10.268, 12.2], [7.718, 1.092, 12.088], [6.864, 5.402, 22.962], [0.84, 5.875, 16.972], [4.152, 5.64, 23.062], [3.957, 8.511, 19.256], [3.115, 8.092, 17.531], [4.952, 3.474, 19.462], [8.132, 4.494, 14.781], [4.269, 1.737, 23.101], [8.176, 0.288, 23.104], [6.561, 8.704, 16.923], [7.82, 4.011, 19.982], [9.842, 8.947, 19.478], [7.899, 2.084, 17.692], [6.934, 7.33, 22.276], [1.37, 3.596, 21.493], [5.23, 7.352, 23.495], [10.45, 3.52, 23.081], [0.466, 8.934, 17.744], [2.716, 2.176, 17.557], [1.524, 0.345, 17.819], [9.997, 5.71, 13.82], [9.678, 9.399, 16.256], [8.274, 1.325, 20.717], [2.162, 4.136, 19.685], [9.526, 9.11, 22.897], [0.363, 3.706, 15.789], [3.87, 5.208, 19.334], [8.164, 7.624, 18.935], [9.054, 2.451, 19.156], [7.993, 8.088, 23.668], [8.279, 6.213, 21.131], [9.142, 5.139, 22.656], [5.659, 1.986, 21.668], [4.536, 1.714, 18.462], [2.683, 2.146, 22.02], [4.862, 5.427, 21.247], [0.844, 10.334, 19.731], [2.298, 5.052, 22.499], [2.947, 0.029, 23.261], [8.451, 9.043, 21.187], [6.354, 3.908, 21.514], [3.394, 10.462, 18.585], [3.276, 9.522, 20.964], [2.945, 6.96, 20.112], [10.225, 6.799, 23.142], [4.142, 8.966, 22.731], [9.624, 5.552, 15.9], [1.337, 3.765, 17.605], [4.599, 3.687, 23.576], [5.46, 0.047, 23.222], [7.987, 3.327, 22.56], [8.782, 10.043, 18.098], [0.09, 7.152, 19.877], [9.121, 5.755, 19.393], [8.093, 5.697, 17.374], [9.354, 1.832, 22.438], [4.574, 6.591, 15.418], [0.174, 0.382, 23.049], [0.278, 1.896, 18.104], [7.019, 0.27, 17.329], [6.796, 0.147, 21.596], [2.714, 6.644, 16.311], [10.058, 4.177, 18.573], [2.845, 7.38, 22.957], [1.656, 0.25, 21.528], [3.21, 4.994, 17.423], [1.262, 6.857, 21.75], [5.767, 8.801, 21.328], [0.234, 2.003, 20.911], [10.459, 5.07, 21.1], [0.804, 8.826, 21.864], [5.49, 1.56, 16.779], [2.204, 4.011, 14.343], [5.98, 0.331, 19.197], [7.087, 8.259, 14.579], [4.692, 3.584, 11.925], [6.882, 7.158, 17.764], [1.686, 1.178, 14.404], [8.178, 0.087, 15.583], [6.476, 6.122, 13.451], [9.254, 7.566, 15.65], [8.129, 5.219, 13.062], [6.716, 3.239, 15.858], [4.374, 7.706, 13.069], [5.324, 6.859, 18.776], [9.389, 2.056, 15.397], [0.79, 0.071, 15.888]]}, "structure_after_r2SCAN": {"cell_angstrom": [10.5, 10.5, 29.0], "elements": "O O O Si O O Si Si O O O O O O Si O O Si Si O O O Si O O Si Si Si Si O O O Si Si O O O O O O O O O Si O Si O O O O O O Si Si Si O Si O Si O Si O O Si O Si Si O O O O O O O Hf Hf O O O Hf O O O Hf O Hf Hf O O O O Hf O Hf O O Hf O Hf O Hf O O Hf O Hf O O O O O O Hf O O O O Hf Hf Hf O O O O O Hf O Hf O O O Hf Hf Hf O O Hf O Hf O O O O O Ag O Ag Ag Ti Ag O O O Ti Ag O O Ag O", "tags": "010101000100110001111001111100000010100001110011001100111000000011110011212111122111122221111111211112222122122221112211222111121211211221221121111111111111111", "positions_angstrom": [[1.491, 1.993, 8.954], [2.439, 4.157, 10.333], [9.067, 2.102, 5.448], [4.663, 8.862, 11.99], [9.126, 8.83, 7.606], [1.802, 6.883, 14.44], [10.117, 4.784, 8.33], [3.852, 3.66, 6.617], [1.049, 8.034, 7.672], [4.335, 8.37, 10.497], [8.272, 7.332, 5.605], [5.706, 0.946, 8.175], [7.36, 2.22, 9.798], [0.233, 10.195, 9.078], [5.2, 6.271, 7.231], [8.322, 10.027, 5.41], [3.523, 3.583, 8.177], [0.594, 1.01, 9.926], [0.829, 6.573, 13.217], [1.484, 5.719, 12.012], [8.794, 9.25, 11.819], [2.605, 4.09, 5.704], [10.39, 8.672, 8.608], [1.554, 0.557, 11.148], [8.616, 6.578, 11.77], [8.342, 2.27, 11.108], [7.464, 10.073, 11.532], [1.546, 5.502, 10.427], [1.323, 4.971, 6.079], [8.034, 4.657, 5.802], [4.728, 7.453, 6.226], [4.507, 6.543, 8.679], [7.152, 0.854, 8.926], [3.943, 8.838, 6.521], [2.241, 6.854, 9.779], [4.949, 4.838, 6.527], [0.03, 5.04, 9.88], [9.481, 3.463, 7.626], [6.614, 1.457, 5.729], [8.233, 0.871, 7.707], [0.058, 4.29, 5.34], [7.231, 10.098, 9.915], [2.957, 2.109, 12.852], [3.564, 7.695, 9.27], [1.112, 4.947, 7.707], [1.286, 8.006, 6.06], [9.818, 1.808, 10.556], [3.693, 1.875, 10.365], [4.82, 10.1, 6.095], [6.773, 6.34, 7.492], [8.241, 3.682, 11.864], [10.039, 7.844, 9.935], [9.26, 3.594, 6.008], [5.319, 1.043, 6.584], [2.783, 2.883, 9.413], [4.119, 4.942, 13.256], [3.015, 1.048, 11.672], [9.29, 6.03, 7.69], [9.034, 8.709, 5.981], [0.013, 8.662, 5.332], [8.076, 6.075, 6.609], [2.578, 8.879, 5.671], [1.52, 6.485, 5.582], [8.101, 0.973, 6.084], [6.221, 9.318, 12.217], [4.916, 6.242, 13.748], [9.53, 7.858, 11.482], [0.282, 7.927, 12.517], [3.565, 8.89, 8.1], [4.25, 2.17, 6.188], [3.821, 10.232, 12.161], [7.725, 1.083, 12.068], [7.023, 5.242, 22.758], [0.953, 5.73, 16.861], [4.311, 5.479, 22.858], [4.125, 8.374, 19.086], [3.246, 8.039, 17.369], [5.11, 3.326, 19.243], [8.226, 4.376, 14.658], [4.428, 1.576, 22.897], [8.335, 0.127, 22.9], [6.698, 8.543, 16.736], [7.995, 3.841, 19.788], [10.004, 8.785, 19.271], [8.087, 1.899, 17.474], [7.093, 7.169, 22.072], [1.529, 3.435, 21.289], [5.39, 7.192, 23.291], [10.609, 3.359, 22.877], [0.623, 8.761, 17.543], [2.893, 2.032, 17.327], [1.705, 0.183, 17.639], [10.068, 5.634, 13.713], [9.867, 9.254, 16.052], [8.437, 1.154, 20.512], [2.312, 3.98, 19.483], [9.686, 8.949, 22.693], [0.522, 3.583, 15.593], [4.028, 5.059, 19.136], [8.31, 7.465, 18.748], [9.226, 2.278, 18.949], [8.152, 7.927, 23.464], [8.438, 6.052, 20.927], [9.301, 4.979, 22.452], [5.818, 1.826, 21.464], [4.708, 1.571, 18.229], [2.842, 1.986, 21.816], [5.021, 5.266, 21.043], [0.99, 10.178, 19.532], [2.457, 4.892, 22.295], [3.106, -0.132, 23.057], [8.61, 8.883, 20.983], [6.513, 3.748, 21.31], [3.555, 10.362, 18.455], [3.43, 9.366, 20.772], [3.103, 6.812, 19.921], [10.384, 6.639, 22.938], [4.301, 8.806, 22.527], [9.748, 5.39, 15.784], [1.503, 3.614, 17.429], [4.758, 3.526, 23.372], [5.619, -0.113, 23.018], [8.146, 3.166, 22.356], [8.946, 9.873, 17.876], [0.246, 6.993, 19.672], [9.282, 5.589, 19.2], [8.207, 5.522, 17.214], [9.512, 1.671, 22.234], [4.622, 6.492, 15.319], [0.333, 0.221, 22.845], [0.467, 1.741, 17.897], [7.184, 0.096, 17.109], [6.955, -0.014, 21.392], [2.778, 6.567, 16.207], [10.191, 4.008, 18.346], [3.004, 7.219, 22.753], [1.815, 0.09, 21.324], [3.343, 4.889, 17.246], [1.421, 6.696, 21.546], [5.926, 8.64, 21.124], [0.387, 1.853, 20.701], [10.615, 4.907, 20.891], [0.963, 8.665, 21.66], [5.647, 1.367, 16.538], [2.321, 3.996, 14.219], [6.14, 0.18, 18.963], [7.264, 8.121, 14.445], [4.816, 3.514, 11.835], [7.029, 7.003, 17.587], [1.912, 1.126, 14.352], [8.331, -0.099, 15.354], [6.532, 6.075, 13.395], [9.397, 7.405, 15.552], [8.186, 5.186, 12.994], [6.835, 3.025, 15.602], [4.424, 7.657, 13.009], [5.464, 6.716, 18.59], [9.547, 1.892, 15.211], [1.013, -0.103, 15.703]]}, "run_times": ["melt and quench of 2 cells with the learned potential PET-MAD, 64 runs (159 atoms): 2,038 to 5,096 s each on 4 vCPUs (AMD EPYC, Intel Xeon).", "r²SCAN relaxation, 122 runs (159 atoms): 91 to 1,051 s each on 16 vCPUs (AMD EPYC, Intel Xeon).", "HSE06 single point, 4 runs (159 atoms): 439 to 852 s each on 16 vCPUs (AMD EPYC, Intel Xeon)."]}